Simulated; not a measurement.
{"subject": "Segregation of H as an interstitial to the coincidence interface of tetragonal MoSi2(110) with Ta-terminated WC-type TaN(0001)", "series": ["Guests as interstitials at the coincidence interface of tetragonal MoSi2(110) with Ta-terminated WC-type TaN(0001), in which the guest changes", "H as an interstitial at the interfaces of MoSi2 (C11b), in which the other material or the faces that meet changes"], "method": "Plane-wave PAW r²SCAN, at a cutoff of 510 eV, with no spin–orbit coupling, zero-point energy or entropy. The periodic cell has 135 sites and one guest for every 0.71 nm² of the interface, 9.0 Å from its images. Its size is fixed, and its second interface, whose atoms are held, is 13.6 Å away across the MoSi2. The learned potential PET-MAD proposed forms at the interface from 66 starts. r²SCAN relaxed 6 of those forms, mostly the likeliest to be lowest. The perfect crystal, in a cell of 81 sites, was searched likewise. Throughout, the perfect crystal included, the guest is an added atom. It may prefer another sort of site, which isn't compared here. A guest beside a vacancy wasn't tried, and a large one may lie lower there. Nor was it tried on the sites of the TaN or inside that, where it may lie lower. Relaxations ran to 0.015 eV/Å, looser than the program's default, on 6 k-points with a Gaussian smearing of 0.25 eV. Each energy is a single point on 34 k-points, at a smearing of 0.15 eV, with a search for lower electronic states, extrapolated to no smearing. In those the program solves a few k-points and interpolates to the rest, which isn't its default, and the search's trials take a coarser mesh. The other cells' meshes are about as dense. The other methods are such single points on r²SCAN's lowest structures, scaled to their own volume of MoSi2: PBEsol (480 eV, lengths × 0.9978) and RPBE (480 eV, lengths × 1.0101). Neighbours are an element's atoms up to 1.25 times as far as its nearest. A segregation energy is a form's energy less that of the guest's lowest form in the perfect crystal, so a negative one means that the interface binds it. The perfect crystal's lowest form was also relaxed in r²SCAN in a cell of 432 sites. That changes its lowest energy by -0.05 eV in r²SCAN, -0.05 eV in PBEsol and -0.05 eV in RPBE, and the segregation energies count from there. Whether the guest would dissolve or precipitate isn't tested.", "known_errors": "In our tests on 6 cases at interfaces, twice the area moved the lowest segregation energy by 0.04 eV on average (8% of the mean size, and at most 0.11 eV), and the change in the work of separation by 0.07 eV on average (8% of the mean size, and at most 0.18 eV). Harder searches on other potentials found a form over 0.05 eV lower, in the bulk or at the interface, in none of 20 random cases, and on the faces in 4 of 20. None of those tests had a compound wire or SiO2. An added guest in a conducting compound has many forms. In MoSi2 and WSi2 a defect's energy can converge slowly with the cell's size. So a weak binding's sign may differ at a lower coverage. ", "lab_check": "Too few measurements could be compared to pass or fail our segregation energies at interfaces. Against the only one, a loosely measured enthalpy at Al's interface with Al₂O₃, r²SCAN bound the guest too weakly, by 57% of the measured size.", "clean_interface": {"method": "r²SCAN", "surface_cells_of_wire_and_partner": [4, 9], "angle_between_their_shortest_lattice_vectors_deg": 0.1, "wire_strain_percent": 0, "partner_principal_strains_percent": [2.8, 2.5], "wire_thickness_A": 13.6, "partner_thickness_A": 11.0, "wire_atoms_in_a_full_layer": 12, "wire_atoms_added_at_the_interface": 0, "wires_outer_layers": [{"atoms": 12, "spacing_from_the_partners_first_layer_A": 2.36}], "pairs_across_the_interface": {"Mo-N": {"shortest_A": 3.85}, "Mo-Ta": {"shortest_A": 2.56, "within_3.89_A": {"pairs_per_nm2": 24.0, "mean_A": 3.26}}, "Si-N": {"shortest_A": 3.72}, "Si-Ta": {"shortest_A": 2.53, "within_3.37_A": {"pairs_per_nm2": 25.4, "mean_A": 2.82}}}, "work_of_separation_J_m2": 4.58, "work_of_parting_one_layer_within_the_wire_J_m2": 3.77, "found_by": "learned potentials' searches over translations and the number of the wire's formula units, with the lowest forms relaxed in r²SCAN. The orientation and termination were chosen, and the interface was kept sharp."}, "in_the_perfect_crystal": [{"form": "interstitial", "r²SCAN": {"nearest_site_of_the_clean_cell_A": 1.65, "guest_to_neighbours_A": {"Si": [1.8, 1.8], "Mo": [1.84, 1.84]}, "guest_Voronoi_volume_A3": 7.6, "largest_move_of_the_host_A": 0.15, "guest_Bader_charge_e": -0.62}}], "at_the_interface": [{"form": "interstitial, 0.9 Å from the plane, towards the TaN", "such_places_per_nm2": 1.41, "r²SCAN": {"nearest_site_of_the_clean_cell_A": 1.73, "guest_to_neighbours_A": {"Ta": [1.84, 1.87, 1.88], "Si": [2.3, 2.64], "N": [2.49, 2.5, 2.52]}, "guest_Voronoi_volume_A3": 9.5, "largest_move_of_the_host_A": 0.12, "guest_Bader_charge_e": -0.6, "segregation_energy_eV": -1.11}}, {"form": "interstitial, 0.6 Å from the plane, towards the TaN", "such_places_per_nm2": 1.41, "r²SCAN": {"nearest_site_of_the_clean_cell_A": 1.84, "guest_to_neighbours_A": {"Ta": [1.9, 1.9, 1.96], "Mo": [2.16], "Si": [2.5, 2.82, 2.86]}, "guest_Voronoi_volume_A3": 9.8, "largest_move_of_the_host_A": 0.12, "guest_Bader_charge_e": -0.62, "segregation_energy_eV": -1.07}}, {"form": "interstitial, 0.6 Å from the plane, towards the TaN", "such_places_per_nm2": 1.41, "r²SCAN": {"nearest_site_of_the_clean_cell_A": 1.84, "guest_to_neighbours_A": {"Ta": [1.89, 1.92, 1.94], "Mo": [1.99]}, "guest_Voronoi_volume_A3": 9.6, "largest_move_of_the_host_A": 0.08, "guest_Bader_charge_e": -0.65, "segregation_energy_eV": -0.99}}, {"form": "interstitial, 0.5 Å from the plane, towards the TaN", "such_places_per_nm2": 1.41, "r²SCAN": {"nearest_site_of_the_clean_cell_A": 1.84, "guest_to_neighbours_A": {"Ta": [1.89, 1.91, 1.92], "Mo": [1.95]}, "guest_Voronoi_volume_A3": 9.5, "largest_move_of_the_host_A": 0.07, "guest_Bader_charge_e": -0.66, "segregation_energy_eV": -0.96}}, {"form": "interstitial, 0.6 Å from the plane, towards the TaN", "such_places_per_nm2": 1.41, "r²SCAN": {"nearest_site_of_the_clean_cell_A": 1.81, "guest_to_neighbours_A": {"Ta": [1.88, 1.89, 1.89], "Mo": [2.14], "Si": [2.34]}, "guest_Voronoi_volume_A3": 9.4, "largest_move_of_the_host_A": 0.08, "guest_Bader_charge_e": -0.64, "segregation_energy_eV": -0.88}}, {"form": "interstitial, 0.8 Å from the plane, towards the TaN", "such_places_per_nm2": 1.41, "r²SCAN": {"nearest_site_of_the_clean_cell_A": 1.73, "guest_to_neighbours_A": {"Ta": [1.86, 1.86, 1.86], "Si": [2.23], "N": [2.52, 2.57, 2.57]}, "guest_Voronoi_volume_A3": 9.7, "largest_move_of_the_host_A": 0.23, "guest_Bader_charge_e": -0.62, "segregation_energy_eV": -0.72}}], "lowest_form": {"segregation_energy_eV": {"r²SCAN": -1.11, "PBEsol": -1.0, "RPBE": -1.01}, "agreement": "The methods agree on the sign. In r²SCAN, PBEsol and RPBE the interface binds the guest. They span 0.11 eV, or 10% of the largest."}, "cohesion": {"method": "The cell is parted between its two materials by 13 Å of vacuum, with a dipole correction, and relaxed. The change in the work of separation is the guest's energy on the faces less that in its lowest form at the interface (Rice and Wang's measure), so a positive one strengthens it and a negative one embrittles it. This is ideal brittle parting, with no plasticity, and it matters only as far as the guest gathers there. r²SCAN relaxed 4 of the potential's forms on the faces. The two materials stay joined at the cell's second interface.", "lab_check": "This sort missed its lab check, of the sign of a guest's effect on adhesion. With the guest in the lowest form that counted on either face, r²SCAN (in some cases r²SCAN+rVV10) had the right sign in 12 of 13 cases where it lowers a measured adhesion, and in 6 of 11 where it raises one (3 of 11 before we found values on oxides' faces unsound, and stopped counting them). With the guest kept on the wire's face those were 9 of 13 and 9 of 11. Most of the measurements are loose, and a bare face can be far more reactive than a real one.", "doubts": ["Some of these results are doubtful; see the notes after them."], "with_the_guest_on_the_face_of_the_wire": {"form": "added, 1.7 Å beyond the outermost plane of the face of MoSi2", "r²SCAN": {"guest_to_neighbours_A": {"Mo": [1.75]}, "largest_move_of_the_host_A": 0.05, "guest_Bader_charge_e": -0.36, "change_in_work_function_eV": 0.36, "segregation_energy_eV": -1.51}, "change_in_work_of_separation_eV_per_guest": {"r²SCAN": -0.4, "PBEsol": -0.36, "RPBE": -0.4}, "at_this_coverage": {"r²SCAN": {"J_m2": -0.09, "percent_of_the_clean_work": -2.0}}, "agreement": "The methods agree on the sign. In r²SCAN, PBEsol and RPBE it lowers the work of this parting, which isn't the easiest. They span 0.04 eV, or 10% of the largest."}, "with_the_guest_on_the_face_of_the_other_material": {"form": "added, 1.0 Å beyond the outermost plane of the face of TaN", "r²SCAN": {"guest_to_neighbours_A": {"Ta": [2.0, 2.0, 2.0]}, "largest_move_of_the_host_A": 0.01, "guest_Bader_charge_e": -0.71, "change_in_work_function_eV": 0.0, "segregation_energy_eV": -2.72}, "change_in_work_of_separation_eV_per_guest": {"r²SCAN": -1.61, "PBEsol": -1.54, "RPBE": -1.54}, "at_this_coverage": {"r²SCAN": {"J_m2": -0.36, "percent_of_the_clean_work": -8.0}}, "agreement": "The methods agree on the sign. In r²SCAN, PBEsol and RPBE it lowers the work of separation of the interface. They span 0.07 eV, or 4% of the largest."}, "notes_on_the_results": {"doubts": ["In r²SCAN, on the faces, the cell without the guest is magnetic, which may be an artefact.", "The clean MoSi2 parts more easily within itself, so this isn't where the joint would break, and its own atoms may also gain by staying on the other face."]}}, "structure": {"about": "The lowest form at the interface, relaxed in r²SCAN, in Å, from the guest outwards. The interface is normal to z.", "cell": [[9.035, 0.0, 0.0], [4.496, 7.837, 0.0], [-0.118, 0.205, 24.664]], "atoms": "H 0.00 0.00 0.00; Ta -0.03 -1.82 0.25; Ta 1.59 0.91 0.37; Ta -1.60 0.89 0.40; Si 0.03 1.31 -1.89; N 1.53 -0.88 1.76; N -1.54 -0.88 1.77; N -0.01 1.69 1.86; Si 0.05 -1.36 -2.26; Mo -2.20 -0.13 -2.07; Mo 2.26 -0.13 -2.10; Ta -0.02 3.34 0.42; Ta 3.09 -1.76 0.32; Ta -3.11 -1.75 0.30; Ta 0.00 -1.75 3.16; Ta 1.50 0.86 3.20; Ta -1.51 0.86 3.22; Si -2.21 2.43 -1.94; Si 2.28 2.40 -1.96; N 0.00 -3.50 1.74; N 3.01 1.76 1.78; N -3.03 1.75 1.79; Si -2.12 -2.73 -1.98; Si 2.23 -2.72 -1.98; Si -1.10 0.55 -4.30; Si 1.18 -0.75 -4.37; Ta 2.94 3.52 0.32; Ta 4.53 0.89 0.22; Ta 3.01 -1.75 3.18; Ta -3.01 -1.75 3.19; Ta -0.01 3.47 3.23; Mo 1.15 1.86 -4.30; N 1.50 -0.88 4.60; Mo -1.10 -2.08 -4.32; N -4.51 -0.87 1.77; N -1.51 -0.87 4.63; N -3.03 -3.49 1.79; N -0.01 1.73 4.65; Si -4.53 -1.32 -1.95; Si 4.51 1.18 -2.30; Si -1.10 3.17 -4.26; Si -3.35 -0.77 -4.30; Si 3.38 0.52 -4.37; Ta 4.51 0.87 3.18; Ta 3.00 3.48 3.20; Si 1.16 -3.39 -4.30; Mo -3.35 1.85 -4.32; N 0.01 -3.49 4.62; N 3.02 1.74 4.63; N -3.02 1.74 4.64; Mo 4.53 3.75 -2.08; Mo -4.46 -3.89 -2.07; Ta 0.00 -1.74 6.03; Ta 1.50 0.88 6.04; Si 3.41 3.15 -4.31; Ta -1.51 0.87 6.09; Si -3.36 -3.37 -4.29; N -4.51 -0.87 4.61; N -2.99 -3.49 4.64; Si 0.03 1.20 -6.56; Si 0.01 -1.43 -6.59; Mo -2.23 -0.11 -6.57; Ta 3.01 -1.74 6.03; Mo 2.28 -0.11 -6.59; Ta -3.00 -1.74 6.07; Ta 6.02 3.53 0.34; Ta -0.01 3.48 6.08; N -6.01 -3.49 1.79; Si 2.26 2.49 -6.56; Mo -5.62 -2.06 -4.32; Si -2.25 2.50 -6.59; Si -2.22 -2.72 -6.59; Si 2.31 -2.72 -6.57; N 1.47 -0.84 7.40; Mo 0.01 3.80 -6.57; Ta 4.52 0.87 6.06; Ta 3.01 3.48 6.08; Ta 6.01 3.48 3.20; N -1.50 -0.88 7.50; N 0.01 1.75 7.50; Si -4.50 -1.44 -6.57; Si 4.56 1.20 -6.59; N 0.03 -3.49 7.47; N 3.04 1.74 7.48; N -3.01 1.75 7.52; N -6.02 -3.49 4.63; N -4.51 -0.88 7.46; N -2.98 -3.48 7.48; Mo 4.53 3.80 -6.58; Si -1.13 0.52 -8.83; Si 1.17 -0.77 -8.85; Ta 0.00 -1.77 8.86; Ta 1.54 0.89 8.87; Mo 1.14 1.83 -8.83; Mo -1.10 -2.08 -8.85; Ta -1.49 0.85 9.03; Ta 6.02 3.48 6.06; Ta 2.91 -1.66 8.82; Si -1.11 3.16 -8.85; Si -3.36 -0.77 -8.83; Si 3.39 0.52 -8.86; Si 1.15 -3.39 -8.83; Ta 0.03 3.56 8.92; Ta -3.04 -1.82 8.95; Si 3.42 3.16 -8.83; Ta 4.54 0.82 8.93; Si -3.38 -3.39 -8.85; Ta 3.06 3.48 9.02; N -6.00 -3.47 7.46; Mo 5.66 1.84 -8.84; Mo -5.62 -2.08 -8.85; Si 0.03 1.19 -11.05; Si 1.08 -0.60 11.09; Si 0.02 -1.43 -11.13; Mo -2.26 -0.13 -11.08; Ta 6.08 3.48 8.92; Mo 2.28 -0.14 -11.13; Mo -1.24 -1.84 11.31; Si 2.23 2.47 -11.05; Mo 0.97 2.02 11.33; Si -2.26 2.49 -11.12; Si -1.20 0.71 11.54; Si 3.19 0.75 11.19; Si -2.24 -2.73 -11.11; Si 0.97 -3.14 11.20; Si 2.30 -2.74 -11.16; Mo 0.01 3.78 -11.10; Si -3.45 -0.48 11.22; Si -1.28 3.27 11.22; Si 4.52 1.18 -11.11; Si -4.50 -1.44 -11.14; Si -3.42 -3.27 11.21; Si 3.24 3.31 11.54; Mo 4.53 3.81 -11.10; Mo 5.48 2.05 11.32; Mo -5.63 -1.96 11.31"}, "run_times": ["relaxations with the learned potential PET-MAD, which propose the guest's sites, 3 runs (81 to 135 atoms): 61 to 243 s each on 16 vCPUs (AMD EPYC, Intel Xeon).", "r²SCAN relaxation, 15 runs (81 to 136 atoms): 67 to 751 s each on 8 vCPUs (AMD EPYC, Intel Xeon).", "r²SCAN single point, with a search for lower electronic states, in the DFT code, 4 runs (81 to 82 atoms): 295 to 420 s each on 8 vCPUs (AMD EPYC).", "PBEsol stresses of the perfect crystal, for its lattice, in the DFT code (3 atoms): 20 s on 16 vCPUs (AMD EPYC).", "PBEsol single point, with a search for lower electronic states, in the DFT code, 4 runs (81 to 82 atoms): 134 to 259 s each on 8 vCPUs (AMD EPYC, Intel Xeon).", "RPBE stresses of the perfect crystal, for its lattice, in the DFT code (3 atoms): 19 s on 16 vCPUs (AMD EPYC).", "RPBE single point, with a search for lower electronic states, in the DFT code, 4 runs (81 to 82 atoms): 167 to 208 s each on 8 vCPUs (AMD EPYC, Intel Xeon).", "r²SCAN single point, with a search for lower electronic states, in the DFT code, 7 runs (135 to 136 atoms): 506 to 888 s each on 16 vCPUs (AMD EPYC, Intel Xeon).", "PBEsol single point, with a search for lower electronic states, in the DFT code (136 atoms): 407 s on 16 vCPUs (AMD EPYC).", "PBEsol single point, with a search for lower electronic states, in the DFT code, 4 runs (135 to 136 atoms): 23 to 97 s each on one H200.", "RPBE single point, with a search for lower electronic states, in the DFT code (136 atoms): 463 s on 16 vCPUs (AMD EPYC).", "RPBE single point, with a search for lower electronic states, in the DFT code, 4 runs (135 to 136 atoms): 31 to 83 s each on one H200.", "r²SCAN relaxation, in which at least one calculation stopped for want of memory, 5 runs: 636 to 1,090 s each on 8 vCPUs (AMD EPYC, Intel Xeon).", "r²SCAN relaxation, 5 runs (135 to 136 atoms): 15 to 25 s each on one H200.", "r²SCAN single point, with a search for lower electronic states, in the DFT code, 4 runs (135 to 136 atoms): 131 to 179 s each on one H200.", "rev-vdW-DF2 stresses of the perfect crystal, for its lattice, in the DFT code (3 atoms): 36 s on 16 vCPUs (Intel Xeon).", "rev-vdW-DF2 single point, with a search for lower electronic states, in the DFT code, 2 runs (81 to 82 atoms): 142 to 155 s each on 8 vCPUs (AMD EPYC).", "r²SCAN relaxation (433 atoms): 17 s on one H100.", "r²SCAN single point, with a search for lower electronic states, in the DFT code, 2 runs (432 to 433 atoms): 56 to 74 s each on one H100.", "PBEsol single point, with a search for lower electronic states, in the DFT code, 2 runs (432 to 433 atoms): 26 to 38 s each on one H100.", "RPBE single point, with a search for lower electronic states, in the DFT code, 2 runs (432 to 433 atoms): 25 to 40 s each on one H100.", "rev-vdW-DF2 single point, with a search for lower electronic states, in the DFT code, 2 runs (432 to 433 atoms): 31 to 55 s each on one H100."]}